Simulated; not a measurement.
{"formula": "SrIn1.5Y0.5O4", "space_group": "Pnma", "property": "random alloy", "of": {"alloy": "Sr(In1-xYx)2O4", "x": 0.25}, "method": {"name": "r²SCAN on a special quasirandom cell of 112 atoms, at 0 K and without the entropy of mixing; the gap is HSE06's without spin–orbit coupling, self-consistent on one k-point, plus what a dense mesh adds in the end members, and with degenerate band edges averaged", "program": "The DFT code, and icet 4.0 for the arrangement", "known_error": "In our tests on 31 oxides and halides of Zn, Cd, Ga, In, Ge, Sn or Sb, HSE06's gap was nearly always narrower than the measured one, by 0.55 eV on average; in 15 alloys, mostly of tetrahedral semiconductors, its bowing was 0.2 eV off on average."}, "notes": ["The distances are means over each shared site's 6 nearest atoms.", "Y is spread evenly over 2 kinds of site, though real atoms may prefer one.", "Coordinates of k are in the reciprocal axes of the conventional cell."], "values": {"band_gap_eV": 3.94, "band_gap_with_spin_orbit_eV": 3.94, "gap_type": "indirect", "valence_top_at": "near k = (0, 0.19, 0.41)", "conduction_bottom_at": "Γ", "least_direct_gap_eV": 4.09, "end_members_gaps_in_this_structure_eV": {"SrIn2O4": 3.46, "SrY2O4": 5.31}, "mixing_energy_meV_per_atom": 12.0, "interaction_parameter_eV_per_shared_site": 0.224, "formation_energy_eV_per_atom": -2.576, "density_g_per_cm3": 6.41, "volume_Å3_per_atom": 13.63, "volume_above_vegards_law_percent": 0.1, "mean_nearest_neighbour_distances_Å": {"In–O": 2.21, "Y–O": 2.27}}, "structure": {"cell": {"a": 9.927, "b": 3.306, "c": 11.631}, "sites": [["Sr", "4c", 0.2453, 0.25, 0.1516], [{"In": 0.75, "Y": 0.25}, "4c", 0.0717, 0.25, 0.3885], [{"In": 0.75, "Y": 0.25}, "4c", 0.08, 0.25, 0.8927], ["O", "4c", 0.0798, 0.25, 0.575], ["O", "4c", 0.2915, 0.25, 0.8316], ["O", "4c", 0.378, 0.25, 0.5214], ["O", "4c", 0.4799, 0.25, 0.2826]], "relaxed_in": "r²SCAN", "starting_structure": "one between the relaxed SrIn2O4 and SrY2O4, both begun in the structure of SrIn2O4, which is a measured one from the Crystallography Open Database"}, "ground_state": {"method": "r²SCAN", "program": "dft", "energy_above_hull_meV_per_atom": 12}, "notes_on_the_results": {"notes": ["The bowing is of the gap from near k = (0, 0.19, 0.41) to Γ, which is 3.46 eV in SrIn2O4 and 5.46 in SrY2O4.", "The structure is the supercell's average, in SrIn2O4's symmetry, and the atoms lie up to 0.10 Å from its sites. A learned potential took the relaxation's first steps, and DFT finished it.", "The formation energy is relative to fcc Sr (ferromagnetic in r²SCAN, unlike the real metal; the moments lower that metal by about 8 meV per Sr atom), tetragonal In, hcp Y (ferromagnetic in r²SCAN, unlike the real metal; the moments lower that metal by about 40 meV per Y atom) and O₂ molecules."]}, "run_times": {"this_property": ["r²SCAN single point (28 atoms, 24 k-points, spin-polarised): 6 s on 16 vCPUs (AMD EPYC).", "r²SCAN single point (28 atoms, 108 k-points): 46 s on 4 vCPUs (Intel Xeon Platinum 8259CL).", "r²SCAN relaxation (28 atoms, 24 k-points, 4 steps): 37 s on 4 vCPUs (Intel Xeon Platinum 8175M).", "r²SCAN single point with band energies (28 atoms, 24 k-points, bands at 71 k-points): 15 s on 16 vCPUs (Intel Xeon).", "r²SCAN single point with band energies, 2 runs (28 atoms, 24 k-points): 19 s (bands at 37 k-points) and 28 s (bands at 10 k-points) on 4 vCPUs.", "The learned potential PET-MAD, first guess at the structure, which DFT may not use (28 atoms): 13 s on 4 vCPUs (AMD EPYC).", "r²SCAN single point, 4 runs (28 atoms): from 15 s (32 k-points) to 29 s (20 k-points, spin-polarised) on 4 vCPUs (AMD EPYC), summing to 88 s.", "r²SCAN single point (28 atoms, 96 k-points): 11 s on 16 vCPUs (AMD EPYC).", "r²SCAN relaxation, 4 runs: from 7 s (28 atoms, 12 k-points, 6 steps) to 78 s (112 atoms, 2×2×2 k-mesh, 5 steps) on 16 vCPUs (AMD EPYC), summing to 1.7 min.", "r²SCAN single point with band energies, 2 runs: 15 s (28 atoms, 24 k-points, bands at 66 k-points) and 52 s (112 atoms, 1 k-point, bands at 7 k-points) on 16 vCPUs (AMD EPYC).", "r²SCAN single point with band energies, 3 runs (28 atoms): from 13 s (4 k-points, bands at 5 k-points) to 14 s (24 k-points, bands at 4 k-points) on 4 vCPUs (AMD EPYC), summing to 40 s.", "The learned potential PET-MAD, relaxations of the shaken end members, with the choice of their supercell (112 atoms): 59 s on 4 vCPUs (AMD EPYC).", "HSE06 single point with band energies, 4 runs (28 atoms, bands at 5 k-points): from 23 s (24 k-points) to 49 s (4 k-points) on 16 vCPUs (AMD EPYC), summing to 2.4 min.", "icet and the learned potential PET-MAD, search for a special quasirandom structure, and its relaxation to start DFT from (112 atoms): 58 s on 4 vCPUs (AMD EPYC).", "r²SCAN+SOC single point with band energies, 2 runs (28 atoms, 4 k-points, bands at 5 k-points): 11 to 12 s each on 16 vCPUs (AMD EPYC).", "HSE06 single point with unfolded bands (112 atoms, 1 k-point, bands at 5 k-points): 33 min on 16 vCPUs (AMD EPYC).", "Together these used 11 vCPU-hours.", "Its runs, timed or not, include those on its pure end members."]}}